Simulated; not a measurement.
{"formula": "MnF2", "space_group": "Fm-3m", "property": "altermagnetism and spin splitting", "method": {"name": "r²SCAN+U (U = 1.7 eV on Mn)", "program": "dft", "known_error": "Its classing of a given order agreed with a second analysis for all 137 antiferromagnets in our tests, so it is as sure as the calculated order and structure."}, "notes": ["The remaining notes are on the crystal's structure and ground state.", "In our tests on five chlorides and bromides, the gap in r²SCAN with a U was up to 1.5 eV too narrow. We have tested no fluoride, whose gap may be several eV too narrow.", "r²SCAN+U can choose the wrong magnetic order, or give one to a crystal that really has none."], "caution": "The crystal's structure or ground state is in some doubt; see the notes after the results.", "structure": {"cell": {"a": 5.173}, "sites": [["Mn", "4a", 0, 0, 0], ["F", "8c", 0.25, 0.25, 0.25]], "relaxed_in": "r²SCAN+U (U = 1.7 eV on Mn)", "starting_structure": "a calculated one from the Alexandria database"}, "values": {"is_altermagnet": false, "largest_spin_moment_within_a_sphere_μB": 4.4}, "measured": ["Measured on MnF2 (rutile, P42/mnm): ordered moment 5 μB (for Mn).", "Measured on MnF2 (P42/mnm): ordered moment 5.12 μB (for Mn, neutron powder diffraction)."], "ground_state": {"method": "r²SCAN+U", "program": "dft", "energy_above_hull_meV_per_atom": 27, "magnetic_order": "antiferromagnetic"}, "notes_on_the_results": {"notes": ["In the calculated order, spins are opposed in 2/3 of the Mn–Mn pairs at 3.66 Å and in 1/3 at 5.17 Å. The real crystal's pattern can be another.", "It isn't an altermagnet, since a translation takes one spin's atoms to the other's, which makes the two spins' bands the same at every k-point. None of the orders that were searched is one.", "The remaining notes are on the crystal's structure and ground state.", "The crystal lies 27 meV per atom above another structure of this formula, a measured one (COD 9007535) in space group P4_2/mnm."]}}